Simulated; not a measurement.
{"formula": "V2O3", "space_group": "R-3c", "property": "the elastic constants, and the bulk, shear and Young's moduli", "method": {"name": "small strains, starting from the crystal as relaxed in PBE", "program": "our DFT code", "run_in": "PBE", "as_run": ["Our DFT code strained the relaxed crystal, in PBE."], "in_general": "The cell is strained slightly along each independent direction, its atoms are relaxed, and the elastic constants are read from the stresses, in the ground state's own method and magnetic order. The moduli are Hill's means for a dense polycrystal at 0 K. They say how a perfect crystal gives at first, and nothing of when it yields or breaks. Our DFT code, VASP or ABINIT gives the forces and stresses, and our own scripts fit the constants to them. Outside our DFT code they also relax the atoms, and they correct VASP's stress for its cutoff.", "caveats": ["The ground state's runs didn't search the filling of the open d or f shell, so a state of lower energy, perhaps with a gap, may have been missed."]}, "notes": ["Our DFT code strained the relaxed crystal, in PBE."], "structure": {"cell": {"a": 4.892, "c": 14.284}, "sites": [["V", "12c", 0, 0, 0.1572], ["O", "18e", 0.3205, 0, 0.25]], "relaxed_in": "PBE", "starting_structure": "a measured one from the Crystallography Open Database"}, "values": {"bulk_modulus_in_GPa": 206, "shear_modulus_in_GPa": 97, "Young's_modulus_in_GPa": 251}, "notes_on_the_results": {"notes": ["Elastic constants in GPa (atoms relaxed under strains of about 2%, x along a and y in the plane of a and b, averaged over magnetic domains): C₁₁ = 298, C₁₂ = 130, C₁₃ = 168, C₃₃ = 344, C₄₄ = 131, C₁₄ = −16.7.", "A polycrystal, by Hill's mean: bulk modulus 206 GPa, shear modulus 96.8 GPa, Young's modulus 251 GPa, Poisson's ratio 0.30."]}, "run_times": {"this_calculation": ["Our DFT code, PBE relaxation in a fixed cell for the elastic constants, 9 runs (20 atoms, 770 k-points, spin-polarised): from 3.0 min to 18 min (both of those: 6 steps) on 16 vCPUs (Intel Xeon), summing to 71 min."]}}